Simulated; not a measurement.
{"formula": "Yb2Co12P7", "space_group": "P-6", "property": "orbital make-up of the electronic states", "method": {"name": "r²SCAN, with Löwdin's projections of the states", "program": "our DFT code", "known_error": "In our tests on 61 crystals, our DFT code and VASP agreed within 0.05 eV on a centre and 1 point on a share nine times in ten, but another choice of orbitals often changes a share by 10 to 60% of itself, and typically moves a centre by 0.1 eV, or by 0.3 for an early metal's d and 0.7 for a metal's p."}, "notes": ["Our DFT code projects the states on free atoms' orbitals, made orthogonal by Löwdin's method, and our own script averages over energy, so counts and shares are approximate.", "A shell's centre is the mean energy of the middle 80% of its filled states, over all its element's atoms, and its marks are the means around their 10% and 90% points. Its count includes its share of the bonds, so a formally empty shell has one too.", "Energies are from the Fermi level, and states are counted down to −12 eV, or −17 for Yb 5d and P 3p. A shell may have gaps between its marks, so its centre is a mean and needn't be a level. Weight in a distant band can pull a mark far out, and the centre too.", "Densities of states are of both spins, and are converged to about 5%, except beside narrow peaks and in dips. Those at the Fermi level are averaged over about 0.1 eV, so beside a steep edge they take in its tail.", "The rest of the states lies in shells that aren't named, such as most elements' outer s, or in no orbital, as between the atoms. Most metals' empty p shells aren't projected on, so their neighbours' counts and shares take in part of that weight.", "The d shell of Yb is wide enough to take in part of the neighbours' states, so its weight in the filled states and at the Fermi level can be too high.", "These states are calculated without spin–orbit coupling, which would split Yb 4f.", "The remaining notes are on the crystal's structure and ground state.", "r²SCAN binds trivalent Yb too weakly, by about 0.6 eV for each Yb atom beyond its usual error, and divalent YbCl₂ by 0.4, in our tests against measurement. It also puts Yb's filled 4f levels too high, which narrows the gap of a compound of divalent Yb or closes it.", "r²SCAN can give a metal moments that are too large, or that the real one lacks, and can choose the wrong order."], "caution": "The crystal's structure or ground state is in some doubt; see the notes after the results.", "values": {"filled_shells": {"Yb 5d": {"electrons_per_atom": 2.5, "centre_eV": null, "lower_mark_eV": null, "upper_mark_eV": -0.8}, "Yb 4f": {"electrons_per_atom": 13.6, "centre_eV": -0.44, "lower_mark_eV": -0.8, "upper_mark_eV": -0.2}, "Co 3d": {"electrons_per_atom": 7.9, "centre_eV": -2.32, "lower_mark_eV": -4.9, "upper_mark_eV": -0.8}, "P 3p": {"electrons_per_atom": 3.7, "centre_eV": -5.44, "lower_mark_eV": -7.4, "upper_mark_eV": -2.7}}, "states_at_the_fermi_level_per_eV_per_atom": 0.46, "mean_states_per_eV_per_atom_in_ranges_from_the_fermi_level": {"−1.5 to 0 eV": 1.89, "−0.3 to 0 eV": 1.5, "0 to 0.3 eV": 0.43, "0 to 1.5 eV": 0.57}, "shares_at_the_fermi_level_percent": {"Yb 4f": 47, "Co 3d": 37, "P 3p": 8, "Yb 5d": 4, "the rest": 4}, "states_at_the_fermi_level_per_eV_per_atom_of_its_element": {"Yb 5d": 0.19, "Yb 4f": 2.29, "Co 3d": 0.3, "P 3p": 0.1}}, "structure": {"cell": {"a": 8.9, "c": 3.588}, "sites": [["Yb", "1a", 0, 0, 0], ["Yb", "1d", "1/3", "2/3", 0.5], ["Co", "3j", 0.0934, 0.3909, 0], ["Co", "3j", 0.3931, 0.2167, 0], ["Co", "3k", 0.0513, 0.7649, 0.5], ["Co", "3k", 0.5459, 0.1225, 0.5], ["P", "1e", "2/3", "1/3", 0], ["P", "3j", 0.0808, 0.6339, 0], ["P", "3k", 0.2612, 0.0432, 0.5]], "relaxed_in": "r²SCAN", "starting_structure": "a measured one from the Crystallography Open Database"}, "ground_state": {"method": "r²SCAN", "program": "our DFT code", "energy_above_hull_meV_per_atom": 0, "magnetic_order": "ferromagnetic"}, "notes_on_the_results": {"notes": ["Part of Yb 5d lies far down, among the s bands, which pull its lower mark down to −12.4 eV, and can pull its centre too, which comes out at −4.96 eV, so neither is given as a value.", "Within 1.5 eV of the Fermi level the density of states, per eV and atom and averaged over about 0.1 eV, is highest (2.92) at −0.35 eV. It stays above half of that from −1.88 to −0.18 eV, which reaches beyond those 1.5 eV. Within 1.5 eV of the Fermi level it is lowest (0.36) at +1.00 eV.", "The remaining notes are on the crystal's structure and ground state.", "Spin–orbit coupling takes the ground state's density of states at the Fermi level from 0.46 to 0.76 per eV per atom. So large a change may come from a sharp peak, and is then unreliable."]}, "run_times": {"this_property": ["Our DFT code, r²SCAN single point with density of states (21 atoms, 250 k-points, 1,458-point k-mesh for the density of states, spin-polarised): 6.5 min on 16 vCPUs (AMD EPYC)."]}}